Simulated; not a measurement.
{"formula": "RbGd2F7", "space_group": "Cmmm", "property": "magnetic ordering temperature, exchange couplings and magnons", "method": {"name": "r²SCAN fit to collinear orders' energies, with a classical Monte Carlo", "program": "The DFT code and UppASD 6.0.2", "known_error": "Our tests had too few crystals with such spins to give its error."}, "notes": ["These values belong to the calculated collinear order, which may well not be the real one, and another order would have others.", "The couplings are from the energies of collinear orders, with the relaxed crystal held. 16 runs were made, in cells of up to 20 atoms. The k-meshes have 30 to 48 points.", "The model leaves out anisotropy, which can hold a collinear order against a small gain.", "The Curie–Weiss temperature is much rougher than an ordering temperature, and can have the wrong sign where couplings compete.", "A coupling's neighbours are the number of such pairs that an atom of its first site has, on average.", "With the same couplings, quantum spins S would have mean-field and Curie–Weiss temperatures (S + 1)/S times as large as these classical ones.", "The model leaves out the spins' dipolar energy, which matters where they order at a few kelvin.", "The remaining notes are on the crystal's structure and ground state.", "The gap of a halide in r²SCAN is typically 25 to 35% too narrow, by our tests.", "r²SCAN can choose the wrong magnetic order, or give one to a crystal that really has none."], "caution": "Some of these results are doubtful; see the notes after them.", "structure": {"cell": {"a": 7.141, "b": 11.463, "c": 4.432}, "sites": [["Rb", "2a", 0, 0, 0], ["Gd", "4j", 0, 0.3056, 0.5], ["F", "2c", 0.5, 0, 0.5], ["F", "4i", 0, 0.2856, 0], ["F", "8q", 0.1898, 0.1437, 0.5]], "relaxed_in": "r²SCAN", "starting_structure": "a calculated one from the Open Quantum Materials Database"}, "values": {"neel_temperature_K": null, "mean_field_temperature_K": null, "curie_weiss_temperature_K": -1.4, "model_keeps_the_order": false, "magnon_bandwidth_meV": null, "mean_spins_with_what_they_induce_μB": {"Gd": 7.0}, "chief_couplings": [{"pair": "Gd–Gd", "distance_Å": 3.79, "neighbours": 2, "spins": "opposed", "J_meV": -0.01}, {"pair": "Gd–Gd", "distance_Å": 4.43, "neighbours": 2, "spins": "parallel", "J_meV": -0.09}, {"pair": "Gd–Gd", "distance_Å": 4.46, "neighbours": 1, "spins": "opposed", "J_meV": -0.15}]}, "ground_state": {"method": "r²SCAN", "program": "dft", "energy_above_hull_meV_per_atom": 47, "magnetic_order": "antiferromagnetic", "kind_of_order_is_decided_in_this_method": false}, "notes_on_the_results": {"notes": ["They are fitted to E = −Σ J e·e over pairs of unit vectors, so a positive J favours parallel spins. There are 7 couplings, out to 7.0 Å, which take in those of longer bonds. Of the couplings, 4 are too small to tell from none, and taken as none. The fit misses the energies by 0.00 meV per spin, where those energies span 0.36 meV per spin. One of the orders lies 0.19 meV per spin below the calculated order.", "All of one atom's couplings add up to: Gd −0.02 meV. In such a sum each counts as positive where it favours this order. In the model, parallel spins lie 0.17 meV per spin above this order, with the structure held.", "Cooled in UppASD, the model ends in another collinear order, 0.19 meV per spin below this order. In that state the Gd–Gd pairs at 4.43 Å that are parallel in this order have a mean cosine of −1.00.", "In a classical Monte Carlo (UppASD) the cooled state orders at 0.59 K, against 1.4 K in mean field. Since that state isn't the collinear order that was calculated, neither of its temperatures is given as a value.", "The remaining notes are on the crystal's structure and ground state.", "The magnetic order is undecided, since the lowest states are too close to rank with confidence.", "The gap depends on the order: in r²SCAN and on the same k-points, another state, with a net moment of 14.0 μB per formula unit, has a gap that is 0.10 eV narrower."]}, "run_times": {"this_property": ["r²SCAN single point, 16 runs (spin-polarised): from 7 s (10 atoms, 48 k-points) to 14 s (20 atoms, 30 k-points) on 4 vCPUs (AMD EPYC), summing to 3.1 min.", "UppASD, classical Heisenberg Monte Carlo temperature scan with the model's ground state (2 spins and 5 couplings per cell, supercells of some thousands of spins): 23 s on 16 vCPUs (AMD EPYC).", "Together these used 19 vCPU-minutes."]}}